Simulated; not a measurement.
{"formula": "Cs2AcU3O12", "space_group": "R-3m", "property": "electric field gradients and quadrupole couplings", "method": {"name": "r²SCAN", "program": "dft", "known_error": "In our tests on 74 crystals, none a known magnet or with a U, 83 quadrupole couplings lay typically 10% from the measured ones, but small ones can be far off, and in four salts with nearly degenerate d orbitals Fe's Mössbauer splittings were mostly 1.6 to 3 times too large."}, "notes": ["The gradients are for atoms at rest. Vzz is the tensor's principal value of largest size. A coupling is the size of eQVzz/h, for the isotope's tabulated quadrupole moment Q (Stone, IAEA, INDC(NDS)-0833, 2021). A site's number counts its element's sites in the structure's order.", "Spin–orbit coupling is left out, which can move the gradients at and beside U. In our tests it moved some heavy elements' by next to nothing, and Bi's in Bi₂Se₃ by over half.", "We haven't compared a gradient at Ac with measurement, so the known error doesn't cover it.", "The gradients are those of the magnetic state, whose order, uneven filling of the orbitals or slight distortion can give a site a gradient or an asymmetry that the structure's symmetry forbids. Where it makes a site's atoms differ, the largest is given. An NQR line leaves out the hyperfine field of that order, which would split it.", "The remaining notes are on the crystal's structure and ground state.", "Without a U, r²SCAN can turn an insulating oxide or halide with moments into a metal.", "r²SCAN can give a metal moments that are too large, or that the real one lacks, and can choose the wrong order."], "caution": "Some of these results are doubtful; see the notes after them.", "structure": {"cell": {"a": 8.254, "c": 17.822}, "sites": [["Cs", "6c", 0, 0, 0.387], ["Ac", "3a", 0, 0, 0], ["U", "9d", 0.5, 0, 0.5], ["O", "18h", 0.1217, 0.8783, 0.1599], ["O", "18h", 0.1654, 0.8346, 0.9414]], "relaxed_in": "r²SCAN", "starting_structure": "a calculated one from the Alexandria database"}, "values": {"sites": {"Cs": {"Vzz_1e21_V_per_m2": 0.86, "asymmetry": 0.0, "isotope": "133Cs", "quadrupole_coupling_size_MHz": 0.071, "highest_NQR_line_MHz": 0.015}, "Ac": {"Vzz_1e21_V_per_m2": 46.1, "asymmetry": 0.0}, "U": {"Vzz_1e21_V_per_m2": null}, "O1": {"Vzz_1e21_V_per_m2": -1.36, "asymmetry": 0.81, "Vzz_axis": "at 78° to its shortest bond (to U)", "isotope": "17O", "quadrupole_coupling_size_MHz": 0.84, "highest_NQR_line_MHz": 0.229}, "O2": {"Vzz_1e21_V_per_m2": 3.68, "asymmetry": 0.22, "Vzz_axis": "along c (towards a neighbouring U)", "isotope": "17O", "quadrupole_coupling_size_MHz": 2.28, "highest_NQR_line_MHz": 0.676}}}, "ground_state": {"method": "r²SCAN", "program": "dft", "energy_above_hull_meV_per_atom": 66, "magnetic_order": "ferromagnetic", "kind_of_order_is_decided_in_this_method": false}, "notes_on_the_results": {"notes": ["In 10²¹ V/m², Vzz comes out as +73.6 (asymmetry 0.04) at U. That isn't given as a value, since the f shell may be partly filled, and this calculation can't be relied on for which of its orbitals are filled.", "By Löwdin's projections, O1's p orbital along the axis of Vzz holds 1.62 electrons, and the two across it 1.56 each on average; O2's p orbital along the axis of Vzz holds 1.46 electrons, and the two across it 1.59 each on average. These counts move charge from anions to cations, so they compare only between sites with like neighbours, and to about 0.03 electron. In our tests an imbalance of under 0.2 electron followed the gradient poorly.", "At Cs and Ac, a coarser mesh of k-points may change the gradient by up to a quarter, or by 0.04 × 10²¹ V/m² where it is small.", "Where the asymmetry is near 1, Vzz's sign and axis say little.", "The remaining notes are on the crystal's structure and ground state.", "The magnetic order is undecided, since the lowest states are too close to rank with confidence.", "The ground state's Fermi level lies about 0.1 eV below a gap of about 2.1 eV, with 1 hole between them for every 18 atoms.", "The moments vanish in a run with spin–orbit coupling, so the magnetic order that is given may exist only without it."]}, "run_times": {"this_property": ["r²SCAN single point with electric field gradients, 2 runs (18 atoms, spin-polarised): 2.5 min (7×7×7 k-mesh) and 3.1 min (676 k-points) on 16 vCPUs (Intel Xeon).", "r²SCAN single point (18 atoms, 7×7×7 k-mesh, spin-polarised): 2.8 min on 16 vCPUs (Intel Xeon).", "Together these used 2.3 vCPU-hours."]}}